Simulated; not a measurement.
{"formula": "Hf2VFeAl2", "space_group": "Amm2", "property": "electric field gradients and quadrupole couplings", "method": {"name": "r²SCAN", "program": "dft", "known_error": "In our tests on 74 crystals, none a known magnet or with a U, 83 quadrupole couplings lay typically 10% from the measured ones, but small ones can be far off, and in four salts with nearly degenerate d orbitals Fe's Mössbauer splittings were mostly 1.6 to 3 times too large."}, "notes": ["The gradients are for atoms at rest. Vzz is the tensor's principal value of largest size. A coupling is the size of eQVzz/h, for the isotope's tabulated quadrupole moment Q (Stone, IAEA, INDC(NDS)-0833, 2021). A site's number counts its element's sites in the structure's order.", "Spin–orbit coupling is left out, which can move the gradients at and beside Hf. In our tests it moved some heavy elements' by next to nothing, and Bi's in Bi₂Se₃ by over half.", "The gradients are those of the magnetic state, whose order, uneven filling of the orbitals or slight distortion can give a site a gradient or an asymmetry that the structure's symmetry forbids. Where it makes a site's atoms differ, the largest is given. An NQR line leaves out the hyperfine field of that order, which would split it.", "The remaining notes are on the crystal's structure and ground state.", "r²SCAN puts the magnetic metals Cr, Fe and Co too low in energy beside many of their compounds, so one that has been made can seem unstable, most of all where that element is among its competing phases.", "r²SCAN can give a metal moments that are too large, or that the real one lacks, and can choose the wrong order."], "caution": "Some of these results are doubtful; see the notes after them.", "values": {"sites": {"Hf1": {"Vzz_1e21_V_per_m2": -7.37, "asymmetry": 0.01, "isotope": "177Hf", "quadrupole_coupling_size_MHz": 601, "highest_NQR_line_MHz": 129}, "Hf2": {"Vzz_1e21_V_per_m2": 7.88, "asymmetry": 0.46, "isotope": "177Hf", "quadrupole_coupling_size_MHz": 642, "highest_NQR_line_MHz": 135}, "V": {"Vzz_1e21_V_per_m2": 1.85, "asymmetry": 0.73, "isotope": "51V", "quadrupole_coupling_size_MHz": 2.33, "highest_NQR_line_MHz": 0.47}, "Fe1": {"Vzz_1e21_V_per_m2": 3.79, "asymmetry": 0.31}, "Fe2": {"Vzz_1e21_V_per_m2": -1.43, "asymmetry": 0.87}, "Al1": {"Vzz_1e21_V_per_m2": -0.59, "asymmetry": 0.52, "Vzz_axis": "towards a neighbouring Fe", "isotope": "27Al", "quadrupole_coupling_size_MHz": 2.09, "highest_NQR_line_MHz": 0.598}, "Al2": {"Vzz_1e21_V_per_m2": -1.28, "asymmetry": 0.42, "Vzz_axis": "along c", "isotope": "27Al", "quadrupole_coupling_size_MHz": 4.54, "highest_NQR_line_MHz": 1.32}}}, "structure": {"cell": {"a": 8.45, "b": 5.226, "c": 8.88}, "sites": [["Hf", "4c", 0.183, 0, 0], ["Hf", "4c", 0.3138, 0, 0.333], ["V", "4d", 0, 0.2317, 0.2574], ["Fe", "2a", 0, 0, 0.4994], ["Fe", "2b", 0.5, 0, 0.8346], ["Al", "4c", 0.2471, 0, 0.669], ["Al", "4e", 0.5, 0.2431, 0.0771]], "relaxed_in": "r²SCAN", "starting_structure": "a calculated one, made by putting other elements into a structure from the Materials Project or the Crystallography Open Database and relaxing it with the learned potential PET-OMat"}, "ground_state": {"method": "r²SCAN", "program": "dft", "energy_above_hull_meV_per_atom": 54, "magnetic_order": "ferrimagnetic"}, "notes_on_the_results": {"notes": ["By Löwdin's projections, Al1's p orbital along the axis of Vzz holds 0.92 electrons, and the two across it 0.86 each on average; Al2's p orbital along the axis of Vzz holds 0.96 electrons, and the two across it 0.79 each on average. These counts move charge from anions to cations, so they compare only between sites with like neighbours, and to about 0.03 electron. In our tests an imbalance of under 0.2 electron followed the gradient poorly.", "At Hf1, Hf2, V, Fe1 and Fe2, a coarser mesh of k-points may change the gradient by up to a quarter, or by 0.04 × 10²¹ V/m² where it is small.", "Where the asymmetry is near 1, Vzz's sign and axis say little."]}, "run_times": {"this_property": ["r²SCAN single point with electric field gradients, 2 runs (12 atoms, spin-polarised): 62 s (500 k-points) and 2.6 min (960 k-points) on 16 vCPUs (AMD EPYC).", "r²SCAN single point (12 atoms, 500 k-points, spin-polarised): 1.7 min on 16 vCPUs (AMD EPYC).", "Together these used 86 vCPU-minutes."]}}